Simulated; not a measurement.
{"formula": "Ni2SnSe3", "space_group": "P-3m1", "property": "band gap", "method": {"name": "HSE06, without phonons or spin–orbit coupling", "program": "dft", "known_error": "In our tests HSE06 left no gap in two magnets that are measured to have one of about 1 eV or more."}, "notes": ["The calculation keeps the crystal's symmetry, so it could miss a gap that needs orbitals or charges to order, or atoms to pair.", "The remaining notes are on the crystal's structure and ground state.", "Without a U, r²SCAN can turn an insulating sulfide or selenide with moments into a metal, as r²SCAN did GaV₄S₈ in our tests, though most such metals had no gap in HSE06 either.", "r²SCAN can give a metal moments that are too large, or that the real one lacks, and can choose the wrong order."], "values": {"band_gap_eV": 0.0}, "structure": {"cell": {"a": 7.2, "c": 5.154}, "sites": [["Ni", "1a", 0, 0, 0], ["Ni", "3e", 0.5, 0, 0], ["Sn", "2d", "1/3", "2/3", 0.3456], ["Se", "6i", 0.1752, 0.8248, 0.7662]], "relaxed_in": "r²SCAN", "starting_structure": "a calculated one from the Alexandria database"}, "ground_state": {"method": "r²SCAN", "program": "dft", "energy_above_hull_meV_per_atom": 37, "band_gap_eV": 0.0, "band_gap_with_spin_orbit_eV": 0.0, "magnetic_order": "antiferromagnetic"}, "run_times": {"this_property": ["HSE06 single point with band energies, 2 runs (24 atoms, 36 k-points, bands at 12 k-points, spin-polarised): 3.5 to 4.5 min each on 32 vCPUs.", "PBEsol+U single point, 6 runs (24 atoms, 6 k-points, spin-polarised): 24 to 41 s each on 4 vCPUs (AMD EPYC), summing to 3.1 min.", "PBEsol+U search for the lowest filling of the orbitals (24 atoms, 6 k-points, spin-polarised, light settings): 3.1 min on 4 vCPUs (AMD EPYC).", "Together these used 4.7 vCPU-hours."]}}